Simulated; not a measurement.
{"formula": "CrAu8Zn2", "space_group": "C2/m", "property": "orbital make-up of the electronic states", "method": {"name": "r²SCAN, with Löwdin's projections of the states", "program": "our DFT code", "known_error": "In our tests on 61 crystals, our DFT code and VASP agreed within 0.05 eV on a centre and 1 point on a share nine times in ten, but another choice of orbitals often changes a share by 10 to 60% of itself, and typically moves a centre by 0.1 eV, or by 0.3 for an early metal's d and 0.7 for a metal's p."}, "notes": ["Our DFT code projects the states on free atoms' orbitals, made orthogonal by Löwdin's method, and our own script averages over energy, so counts and shares are approximate.", "A shell's centre is the mean energy of the middle 80% of its filled states, over all its element's atoms, and its marks are the means around their 10% and 90% points. Its count includes its share of the bonds, so a formally empty shell has one too.", "In our tests against measurement (in arXiv:1505.05245 and arXiv:2007.11150), r²SCAN put the d states of Zn and Cd 1.6 to 3.2 eV too high.", "Energies are from the Fermi level, and states are counted down to −12 eV, or −17 for Cr 3d and Zn 3d. A shell may have gaps between its marks, so its centre is a mean and needn't be a level. Weight in a distant band can pull a mark far out, and the centre too.", "Densities of states are of both spins, and are converged to about 5%, except beside narrow peaks and in dips. Those at the Fermi level are averaged over about 0.1 eV, so beside a steep edge they take in its tail.", "These states are calculated without spin–orbit coupling, which would split Au 5d.", "The remaining notes are on the crystal's structure and ground state.", "r²SCAN puts the magnetic metals Cr, Fe and Co too low in energy beside many of their compounds, so one that has been made can seem unstable, most of all where that element is among its competing phases.", "r²SCAN can give a metal moments that are too large, or that the real one lacks, and can choose the wrong order."], "caution": "Some of these results are doubtful; see the notes after them.", "structure": {"cell": {"a": 14.447, "b": 4.075, "c": 6.597, "beta": 108.91}, "sites": [["Cr", "2a", 0, 0, 0], ["Au", "4i", 0.1033, 0, 0.4593], ["Au", "4i", 0.178, 0, 0.9196], ["Au", "4i", 0.354, 0, 0.7947], ["Au", "4i", 0.4584, 0, 0.2691], ["Zn", "4i", 0.2794, 0, 0.3469]], "relaxed_in": "r²SCAN", "starting_structure": "a calculated one from the Alexandria database"}, "values": {"filled_shells": {"Cr 3d": {"electrons_per_atom": 5.0, "centre_eV": -1.47, "lower_mark_eV": -4.8, "upper_mark_eV": -0.5}, "Au 5d": {"electrons_per_atom": 9.8, "centre_eV": -4.68, "lower_mark_eV": -6.6, "upper_mark_eV": -2.8}, "Zn 3d": {"electrons_per_atom": 10.0, "centre_eV": -7.78, "lower_mark_eV": -8.0, "upper_mark_eV": -6.6}}, "states_at_the_fermi_level_per_eV_per_atom": 0.3, "mean_states_per_eV_per_atom_in_ranges_from_the_fermi_level": {"−1.5 to 0 eV": 0.47, "−0.3 to 0 eV": 0.32, "0 to 0.3 eV": 0.28, "0 to 1.5 eV": 0.27}, "shares_at_the_fermi_level_percent": {"Cr 3d": 18, "Au 5d": 18, "the rest": 63}, "states_at_the_fermi_level_per_eV_per_atom_of_its_element": {"Cr 3d": 0.62, "Au 5d": 0.076, "Zn 3d": 0.005}}, "ground_state": {"method": "r²SCAN", "program": "our DFT code", "energy_above_hull_meV_per_atom": 14, "magnetic_order": "ferromagnetic", "kind_of_order_is_decided_in_this_method": false}, "notes_on_the_results": {"notes": ["Within 1.5 eV of the Fermi level the density of states, per eV and atom and averaged over about 0.1 eV, is highest (0.58) at −1.15 eV. Within 1.5 eV of the Fermi level it is lowest (0.25) at +0.75 eV.", "The rest of the states lies in shells that aren't named, such as most elements' outer s, or in no orbital, as between the atoms. At the Fermi level it is so large that the named shells are a poor description. Most metals' empty p shells aren't projected on, so their neighbours' counts and shares take in part of that weight.", "The remaining notes are on the crystal's structure and ground state.", "The magnetic order is undecided, since the lowest states are too close to rank with confidence."]}, "run_times": {"this_property": ["Our DFT code, r²SCAN single point with density of states (11 atoms, 486 k-points, 3,179-point k-mesh for the density of states, spin-polarised): 3.6 min on 16 vCPUs (Intel Xeon)."]}}